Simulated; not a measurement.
{"formula": "Sc5Ru4Pt", "space_group": "P4/mmm", "property": "optical response and colour of a metal", "method": {"name": "r²SCAN", "program": "dft", "known_error": "In our tests on 21 metals, its reflectance near 633 nm missed the measured one by 4 percentage points in the median, but by 19 to 28 in copper, TiN and AuAl₂, and in an earlier test by 38 in VN."}, "notes": ["The spectrum is that of independent particles, without local fields or spin–orbit coupling. The free electrons' damping isn't calculated, but taken as 0.1 eV. The transitions between bands are smeared by 0.1 eV, and their lifetimes, which would smooth peaks and dips, are left out.", "A reflectance is a flat surface's at normal incidence, and the colour is that of its mirror reflection in daylight. They and ε are means over polarisations. The film is free-standing and has that mean ε, and the sunlight is AM1.5G. The sphere is far smaller than the wavelength, and a value for a range is a mean over photon energy. The dip is the lowest clear local minimum from 390 to 750 nm, and its place is only rough.", "The lowest plasmon is taken as the first energy at which ε₁ rises through zero with an ε₂ under 2, or under 5 if that zero is sharp. The strongest peak of energy loss can lie far higher. Over 8 eV ε₁ often grazes zero, so the plasmon can be many eV wide, and another zero could have counted. Its energy hasn't been tested against measurement."], "values": {"unscreened_plasma_energy_of_free_electrons_eV": 5.83, "least_unscreened_plasma_energy_over_polarisations_eV": 5.62, "polarisation_of_plasmon_and_onset": "none, as they are those of the mean ε", "lowest_plasmon_eV": 11.3, "interband_onset_eV": null, "reflectance_percent": {"450 nm": 39, "550 nm": 43, "633 nm": 42, "650 nm": 42}, "permittivity_at_633_nm": {"ε1": 1.6, "ε2": 11}, "dip_in_reflectance": {"wavelength_nm": 440, "reflectance_percent": 38}, "interband_ε2": {"0.5 eV": 55, "0.75 eV": 23, "1 eV": 15, "1.25 eV": 10, "1.5 eV": 9.2, "2 eV": 11, "3 eV": 13, "5 eV": 12}, "colour_CIELAB": {"L*": 71, "a*": -2, "b*": 3, "C*": 4}, "sunlight_absorbed_by_an_opaque_piece_percent": 41, "daylight_through_a_10_nm_film_percent": 34, "width_of_hyperbolic_range_eV": 0.0, "absorption_of_a_small_sphere_in_water_um2_per_um3": {"400 to 700 nm": 16, "700 to 1350 nm": 8.3}, "mean_interband_ε2_from_800_to_2500_nm": 18}, "structure": {"cell": {"a": 3.218, "c": 15.938}, "sites": [["Sc", "1a", 0, 0, 0], ["Sc", "2g", 0, 0, 0.1983], ["Sc", "2g", 0, 0, 0.3947], ["Ru", "2h", 0.5, 0.5, 0.1003], ["Ru", "2h", 0.5, 0.5, 0.3011], ["Pt", "1d", 0.5, 0.5, 0.5]], "relaxed_in": "r²SCAN", "starting_structure": "a calculated one from the Alexandria database"}, "ground_state": {"method": "r²SCAN", "program": "dft", "energy_above_hull_meV_per_atom": 17, "magnetic_order": "none"}, "notes_on_the_results": {"notes": ["The free electrons' plasma energy is 5.83 eV (5.9 across c and 5.6 along c). The mean ε₁ first rises through zero at 1.86 eV, but with an ε₂ of 11 that is too damped to count as a plasmon. The lowest zero that is sharp, or has little loss, is the plasmon at 11.30 eV.", "Up to 8 eV, the mean ε₂ of the transitions between bands has a local peak of 19 at 4.2 eV. It is already over 1 at 0.3 eV, the lowest energy that is looked at, so no onset is given. A clear window, in which it stays under 1 just above the plasmon, is looked for only where the plasmon lies under 5 eV.", "At 633 nm, by axis, ε is 2.8 + 10i across c and −0.75 + 13i along c. Depending on the polarisation, it reflects 39% across c and 48% along c, a contrast of 10 points by the unrounded values.", "Between 0.5 and 5 eV, a small sphere of it in water absorbs with its most prominent peak at 1.76 eV, where its cross-section for each volume is 17 μm² per μm³ and ε is −2.1 + 9.2i for the polarisation that absorbs most. By 5 eV that cross-section has risen further, to 44. The sphere's plasmon needs ε₁ near −3.5 and a small ε₂.", "From 1.84 eV to 2.06 eV, ε₁ is negative for one polarisation and positive for another, and that is the widest of several such stretches. But to count as hyperbolic it has to be larger in size than ε₂ in both, and no such range is 0.05 eV wide. Within that stretch it comes nearest at 1.88 eV, where ε is 1.1 + 9.5i across c and −0.86 + 14i along c."]}, "run_times": {"this_property": ["r²SCAN single point with independent-particle optics (10 atoms, 392 k-points, 170 bands, k·p interpolation between the k-points): 1.9 min on 4 vCPUs (AMD EPYC)."]}}